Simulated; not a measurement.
{"material": "amorphous Sc₀.₅Si₀.₅O₁.₂₇N₀.₃₂ on GaN", "family": "amorphous insulators on GaN and silicon carbide", "design": {"channel": "GaN", "host": "Sc", "guest": "Si", "share": 0.5, "nitrogen": 0.2}, "what": "band alignment of amorphous Sc₀.₅Si₀.₅O₁.₂₇N₀.₃₂ on GaN(0001)", "method": "The line-up is the mean of 10 stacks in r²SCAN, and the insulator's edges are the median of 6 vibrating cells in dielectric-dependent PBE0. All were quenched with the learned potential PET-MAD. The channel's edges are HSE06's, with spin–orbit coupling. The code is our DFT code, but for the channel's lattice and spin–orbit shift and the permittivity, which are VASP's. The interfaces are abrupt, with no interlayer. A stack has a gap if r²SCAN gives it over 0.3 eV at its one k-point. The others are averaged in, and the barriers are unsound if they are the majority. The optical permittivity is from r²SCAN in VASP.", "check_against_measurements": {"summary": "Barriers for holes were compared with 18 photoemission values from three groups, mostly of simple oxides on GaN. A change of insulator within one group's values was 0.63 eV off, against 1.03 eV for predicting no change, but among the metal oxides alone it was hardly better than predicting no change. Barriers for electrons failed the same check (1.6 eV off, no better than no change), and oxynitrides, the interface's own dipole and the other properties are unchecked.", "properties": {"barrier for holes": {"bar": "missed, with an error in a change of 0.63 eV, where 0.5 was allowed and predicting no change gives 1.03", "least_change_taken_as_resolved": "0.65 eV"}}, "failed": {"barrier for electrons": "an error in a change of 1.63 eV, against a bar of 0.50 and 1.60 for predicting no change"}}, "known_limit": "Against 12 measured cases on GaN and SiC, ten of this method's conduction edges were within about 0.8 eV, as often high as low. MgO's was about 3 eV too low, and that of an oxide of Al and Ti 1.5 eV too high. So a change in the barrier for electrons between insulators was no better than predicting none.", "caveats": ["By our own rule, a cell is partly crystallised if its cations' strongest Bragg peak is over half a perfect crystal's. Glassy ones have 0.15 to 0.4 of it, and some lie between.", "The hybrid's gaps of these glasses can miss those of real films by about 2 eV either way. Silica's is 9.9 eV against a measured 8.9 (Afanas'ev and Stesmans, 2000), and MgO's barriers on GaN are 2.3 eV for holes and 0.1 for electrons, against a measured 1.2 and 2.8 (Supardan and colleagues, 2019)."], "against_photoemission": "This very pair wasn't compared. In the check's SiO₂ on GaN, the barrier for holes is within 0.1 eV of the median of 2 series of measurements (whose values span 1.2 eV). Nitrogen moves the valence edge, and this design may miss by another amount.", "percent_of_stacks_with_a_gap": 100.0, "channel_gap_ev": 3.154, "values": {"electron_barrier_ev": 2.401, "hole_barrier_ev": 0.322, "insulator_gap_ev": 5.877, "density_g_cm3": 3.013, "optical_permittivity": 3.378}, "standard_errors_of_sampling": {"electron_barrier_ev": 0.195, "hole_barrier_ev": 0.169, "insulator_gap_ev": 0.184, "density_g_cm3": 0.046, "optical_permittivity": 0.068}, "partly_crystallised_but_counted_with_the_rest": {"stacks": "0 of 10", "cells_of_the_glass": "0 of 6"}, "definitions": "The barrier for holes is the channel's valence edge less the insulator's, and that for electrons is the insulator's conduction edge less the channel's. By our own rule, the glass's valence edge passes over one filled level for every 20 anions, which in oxides usually puts it 0.2 to 0.7 eV under the highest, and with nitrogen can put it further. Its conduction edge passes over up to as many empty levels that are spread over fewer than ten atoms.", "run_times": ["r²SCAN and HSE06 on the channel's crystal in our DFT code (4 atoms): 11 s on 16 vCPUs (Intel Xeon).", "melt, quench and vibrations of the glass with PET-MAD, 6 runs (114 atoms): 1,713 to 3,330 s each on 4 vCPUs (AMD EPYC, Intel Xeon).", "r²SCAN relaxation of the glass in our DFT code, 6 runs (114 atoms): 130 to 407 s each on 16 vCPUs (AMD EPYC).", "levels of the glass in our DFT code, once with HSE06 and twice with dielectric-dependent PBE0, 6 runs (114 atoms): 219 to 658 s each on 16 vCPUs (AMD EPYC, Intel Xeon).", "melt and quench of the insulator on the channel with PET-MAD, 10 runs (295 atoms): 896 to 2,031 s each on 16 vCPUs (AMD EPYC, Intel Xeon).", "r²SCAN relaxation of the stack in our DFT code, 10 runs (385 atoms): 502 to 906 s each on 16 vCPUs (Intel Xeon)."]}